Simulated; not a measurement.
{"formula": "C18H26N2O10P2", "space_group": "P-1", "property": "Bader charges", "method": {"name": "r²SCAN+rVV10, with Bader's analysis of the density", "program": "our DFT code", "known_error": "In our tests on over 100 crystals, our DFT code's and VASP's mean charges of an element differed by 0.01 e in the median, and by about 0.3 e at most, in perchlorates, where our DFT code's match a calculation with all the electrons."}, "notes": ["Sites are numbered by element in the order of the structure's list, and are given only where an element's atoms differ by 0.05 e or more.", "A Bader charge is not an oxidation state: in a salt it's usually smaller, and in an alloy it also counts how the atoms share the space.", "Our own script averages the atoms' charges, and gives any maximum of the density on a bond between two like atoms of a non-metal or metalloid to those atoms.", "The remaining notes are on the crystal's structure and ground state.", "In a crystal of molecules, the gap in r²SCAN+rVV10 was typically 35 to 45% narrower than by G₀W₀ in our tests."], "values": {"mean_charges_e": {"C": 0.22, "H": 0.22, "P": 3.65, "O": -1.41, "N": -1.38}, "charges_of_unlike_sites_e": {"C1": 0.48, "C2": 0.01, "C3": 0.01, "C4": -0.01, "C5": 0.02, "C6": 0.46, "C7": 0.0, "C8": 1.68, "C9": -0.68, "H1": 0.14, "H2": 0.66, "H3": 0.13, "H4": 0.55, "H5": 0.08, "H6": 0.04, "H7": 0.05, "H8": 0.06, "H9": 0.13, "H10": 0.2, "H11": 0.67, "H12": 0.04, "H13": 0.07, "O1": -1.54, "O2": -1.48, "O3": -1.26, "O4": -1.54, "O5": -1.25}, "mean_basin_volumes_Å3": {"C": 9.4, "H": 4.8, "P": 3.5, "O": 17.6, "N": 13.1}}, "structure": {"cell": {"a": 7.482, "b": 8.622, "c": 8.642, "alpha": 72.52, "beta": 74.46, "gamma": 88.53}, "sites": [["C", "2i", -0.0115, 0.4756, 0.2655], ["C", "2i", 0.0077, 0.3107, 0.3041], ["C", "2i", 0.0974, 0.9736, 0.5067], ["C", "2i", 0.1087, 0.7933, 0.5474], ["C", "2i", 0.2368, 0.7239, 0.4412], ["C", "2i", 0.2508, 0.5574, 0.4852], ["C", "2i", 0.3021, 0.7849, 0.9112], ["C", "2i", 0.39, 0.6512, 0.842], ["C", "2i", 0.4005, 0.9522, 0.8202], ["H", "2i", 0.0708, 0.5618, 0.1513], ["H", "2i", 0.0732, 0.9672, 0.125], ["H", "2i", 0.1109, 0.2639, 0.2176], ["H", "2i", 0.1463, 0.3362, 0.672], ["H", "2i", 0.1276, 0.0124, 0.6072], ["H", "2i", 0.1564, 0.7843, 0.9084], ["H", "2i", 0.202, 0.0344, 0.3896], ["H", "2i", 0.3003, 0.7499, 0.0442], ["H", "2i", 0.3292, 0.7977, 0.3241], ["H", "2i", 0.3485, 0.4964, 0.4085], ["H", "2i", 0.3579, 0.4127, 0.8924], ["H", "2i", 0.4239, 0.9822, 0.6836], ["H", "2i", 0.4636, 0.0468, 0.1559], ["P", "2i", 0.2713, 0.1119, 0.8863], ["O", "2i", 0.1098, 0.1458, 0.806], ["O", "2i", 0.1891, 0.0424, 0.0853], ["O", "2i", 0.3093, 0.5069, 0.9384], ["O", "2i", 0.4021, 0.2567, 0.8468], ["O", "2i", 0.4836, 0.3264, 0.2865], ["N", "2i", 0.1382, 0.4627, 0.63]], "relaxed_in": "r²SCAN+rVV10", "starting_structure": "a measured one from the Crystallography Open Database"}, "ground_state": {"method": "r²SCAN+rVV10", "program": "our DFT code", "energy_above_hull_meV_per_atom": 146, "magnetic_order": "none"}, "run_times": {"this_property": ["Our DFT code, r²SCAN+rVV10 single point with Bader charges (58 atoms, 96 k-points): 29 s on 16 vCPUs (AMD EPYC)."]}}